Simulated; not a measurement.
{"formula": "CrNi5Ir6", "space_group": "C2/m", "property": "orbital make-up of the electronic states", "method": {"name": "r²SCAN, with Löwdin's projections of the states", "program": "our DFT code", "known_error": "In our tests on 61 crystals, our DFT code and VASP agreed within 0.05 eV on a centre and 1 point on a share nine times in ten, but another choice of orbitals often changes a share by 10 to 60% of itself, and typically moves a centre by 0.1 eV, or by 0.3 for an early metal's d and 0.7 for a metal's p."}, "notes": ["Our DFT code projects the states on free atoms' orbitals, made orthogonal by Löwdin's method, and our own script averages over energy, so counts and shares are approximate.", "A shell's centre is the mean energy of the middle 80% of its filled states, over all its element's atoms, and its marks are the means around their 10% and 90% points. Its count includes its share of the bonds, so a formally empty shell has one too.", "Energies are from the Fermi level, and states are counted down to −12 eV, or −17 for Cr 3d. A shell may have gaps between its marks, so its centre is a mean and needn't be a level. Weight in a distant band can pull a mark far out, and the centre too.", "Densities of states are of both spins, and are converged to about 5%, except beside narrow peaks and in dips. Those at the Fermi level are averaged over about 0.1 eV, so beside a steep edge they take in its tail.", "The rest of the states lies in shells that aren't named, such as most elements' outer s, or in no orbital, as between the atoms. Most metals' empty p shells aren't projected on, so their neighbours' counts and shares take in part of that weight.", "These states are calculated without spin–orbit coupling, which would split Ir 5d.", "The remaining notes are on the crystal's structure and ground state.", "r²SCAN puts the magnetic metals Cr, Fe and Co too low in energy beside many of their compounds, so one that has been made can seem unstable, most of all where that element is among its competing phases.", "r²SCAN can give a metal moments that are too large, or that the real one lacks, and can choose the wrong order."], "caution": "The crystal's structure or ground state is in some doubt; see the notes after the results.", "structure": {"cell": {"a": 12.795, "b": 5.326, "c": 4.441, "beta": 93.02}, "sites": [["Cr", "2a", 0, 0, 0], ["Ni", "2b", 0, 0.5, 0], ["Ni", "4i", 0.1629, 0, 0.6687], ["Ni", "4i", 0.3338, 0, 0.3326], ["Ir", "4h", 0, 0.2521, 0.5], ["Ir", "8j", 0.1673, 0.2507, 0.1675]], "relaxed_in": "r²SCAN", "starting_structure": "a calculated one from the Alexandria database"}, "values": {"filled_shells": {"Cr 3d": {"electrons_per_atom": 5.0, "centre_eV": -2.57, "lower_mark_eV": -5.6, "upper_mark_eV": -0.5}, "Ni 3d": {"electrons_per_atom": 8.7, "centre_eV": -2.24, "lower_mark_eV": -4.6, "upper_mark_eV": -0.7}, "Ir 5d": {"electrons_per_atom": 8.0, "centre_eV": -3.61, "lower_mark_eV": -6.1, "upper_mark_eV": -0.7}}, "states_at_the_fermi_level_per_eV_per_atom": 1.02, "mean_states_per_eV_per_atom_in_ranges_from_the_fermi_level": {"−1.5 to 0 eV": 1.41, "−0.3 to 0 eV": 1.07, "0 to 0.3 eV": 1.09, "0 to 1.5 eV": 0.86}, "shares_at_the_fermi_level_percent": {"Ir 5d": 48, "Ni 3d": 35, "Cr 3d": 10, "the rest": 7}, "states_at_the_fermi_level_per_eV_per_atom_of_its_element": {"Cr 3d": 1.25, "Ni 3d": 0.86, "Ir 5d": 0.98}}, "ground_state": {"method": "r²SCAN", "program": "our DFT code", "energy_above_hull_meV_per_atom": 92, "magnetic_order": "ferrimagnetic", "kind_of_order_is_decided_in_this_method": false}, "notes_on_the_results": {"notes": ["Within 1.5 eV of the Fermi level the density of states, per eV and atom and averaged over about 0.1 eV, is highest (1.62) at −0.80 eV. Within 1.5 eV of the Fermi level it is lowest (0.47) at the upper end of that range.", "The remaining notes are on the crystal's structure and ground state.", "The magnetic order is undecided, since the lowest states are too close to rank with confidence."]}, "run_times": {"this_property": ["Our DFT code, r²SCAN single point with density of states (12 atoms, 392 k-points, 2,940-point k-mesh for the density of states, spin-polarised): 4.1 min on 16 vCPUs (Intel Xeon)."]}}